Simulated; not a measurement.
{"formula": "RbFe2Te3", "space_group": "Cmcm", "property": "magnetic ground state among collinear orders", "method": {"name": "r²SCAN+rVV10", "program": "dft", "known_error": "On insulators without a U in our tests, it told rightly whether a magnet has a net moment or is an antiferromagnet in 124 of 135, missed measured ordered moments by 0.4 μB on average, and gave an order to 9 of 22 that really have none. Its competing phases and elements may have used one too. Put on one zero, their energies agreed within 0.13 meV per atom in nine of ten, but about one magnetic run in fifty ended in another state."}, "notes": ["The moments are spins alone, and a site's is that within a sphere whose radius is about 0.4 of its atom's shortest bond.", "The values with spin–orbit coupling rest on a further run, with no atom moved and the spins started along c. All the others leave it out.", "r²SCAN's large moments can open a gap in a chalcogenide or pnictide of Fe, Co or Ni that is really a metal, as FeSe is, though a real gap may also be over twice as wide."], "caution": "Some of these results are doubtful; see the notes after them.", "values": {"magnetic_order": "antiferromagnetic", "kind_of_order_is_decided_in_this_method": true, "net_moment_μB_per_formula_unit": 0.0, "site_moments_μB": {"Fe": [3.2, -3.2]}, "with_spin_orbit": {"sizes_of_spin_moments_μB": {"Fe": 3.19}}, "without_it_on_the_same_k_points": {"sizes_of_spin_moments_μB": {"Fe": 3.2}}, "list_of_orders": [{"order": "the ground state's order (spins opposed in none of the Fe–Fe pairs at 2.72 Å, all at 3.01 Å and half at 6.67 Å)", "energy_meV_per_magnetic_atom": -388}, {"order": "spins opposed in none of the Fe–Fe pairs at 2.72 Å, all at 3.01 Å and all at 6.67 Å", "energy_meV_per_magnetic_atom": -384}, {"order": "spins opposed in none of the Fe–Fe pairs at 2.72 Å, all at 3.01 Å and none at 6.67 Å", "energy_meV_per_magnetic_atom": -381}, {"order": "spins opposed in all of the Fe–Fe pairs at 2.72 Å, all at 3.01 Å and all at 6.67 Å", "energy_meV_per_magnetic_atom": -202}, {"order": "parallel spins", "energy_meV_per_magnetic_atom": 0}]}, "structure": {"cell": {"a": 9.967, "b": 12.558, "c": 6.022}, "sites": [["Rb", "4c", 0, 0.1577, 0.25], ["Fe", "8e", 0.3636, 0, 0], ["Te", "4c", 0, 0.6305, 0.25], ["Te", "8g", 0.2223, 0.881, 0.25]], "relaxed_in": "r²SCAN+rVV10", "starting_structure": "a calculated one from the Materials Project"}, "ground_state": {"method": "r²SCAN+rVV10", "program": "dft", "energy_above_hull_meV_per_atom": 0}, "notes_on_the_results": {"notes": ["By their coarse meshes of k-points, the list's energies can be several meV off.", "Spins are parallel out to 2.72 Å, and opposed in all of the Fe–Fe pairs at 3.01 Å and in all at 4.06 Å.", "This is the lowest state found from 32 collinear starts. The list's distances and energies, per Fe, are from rougher runs with fewer k-points, on one structure close to the final one. With the two compared states relaxed and with the full k-points, this state lies 315 meV per Fe below parallel spins. The list leaves out further states, from −48 up. In the list, the states at −202 and 0 are metals."]}}